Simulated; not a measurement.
{"formula": "LiNbO3", "space_group": "R3c", "property": "point defect", "of": {"defect": "Ta on Li's site"}, "method": {"name": "r²SCAN supercell at one k-point, searched from several starting structures in PBEsol, corrected for its size, and set against HSE06's band edges, with the energies of the states that are stable or nearly so from a larger supercell of 190 atoms", "program": "VASP 6.6.1, with our DFT code for the band edges and the permittivity, and pydefect 0.10.1 for the correction", "known_error": "Twenty-nine levels of Ti to Cu, nearly all in tetrahedral semiconductors, were 0.2 eV from measured ones on average, but both in gaps of over 3.5 eV were 0.8 too high; formation energies were 0.5 eV off for Schottky and Frenkel pairs, nearly all in halides, and a like calculation of neutral oxygen vacancies was 0.8 eV off; those tests had no larger supercell and no 4d or 5d guest."}, "notes": ["Charges from +4 to +2 were calculated, in a supercell of 80 atoms whose images lie 10.3 Å apart. There, at one mean-value k-point, away from Γ, VASP relaxed twelve defect structures with PBEsol, and then, with r²SCAN, the best at each charge that the defect held. A relaxation stops, often at its first step in the second functional, once it is predicted to gain under 4 meV more in the first or 8 meV in the second, and that gain is counted. One that runs out of steps may have up to 50 meV left. The size correction (after Kumagai and Oba) uses a static permittivity of 24 to 39 by axis.", "Where Ta has a partly filled d or f shell, its levels are less sure, since r²SCAN misplaces such a shell.", "Each charge's spin was chosen at a k-point that splits degenerate levels, and in PBEsol unless another came close there, so a higher one may be the true one. Only the nearest neighbours are listed, so longer bonds may be left out. In such a compound of Nb, HSE06's gap may be too wide as well as too narrow, and the levels' depths err with it. The edges' error also passes into the formation energies of charged states, and of those with a shallow or localised carrier.", "Spin–orbit coupling is left out, though it is strong in the 5d shell of Ta, so any level or spin that involves that shell is less sure.", "The remaining notes are on the crystal's structure and ground state.", "In a wide-gap oxide of Ti, V, Nb, Ta, Mo or W, the gap in r²SCAN is typically 0 to 15% below the measured edge of absorption, by our tests."], "caution": "Some of these results are doubtful; see the notes after them.", "values": {"host_band_gap_eV": 5.03, "stable_charges": [4, 3, 2], "further_charges_may_be_stable": true, "transition_levels": [{"charges": "+4/+3", "above_valence_band_eV": 4.1, "below_conduction_band_eV": 0.93, "kind": "electron localised at the defect"}, {"charges": "+3/+2", "above_valence_band_eV": null, "below_conduction_band_eV": null}], "formation_energy_with_fermi_level_at_valence_band_top_eV": {"+4": -14.42, "+3": -10.32, "+2": null}, "formation_energy_with_fermi_level_in_mid_gap_eV": -4.36, "growth_for_these_energies": {"favours_the_defect": "most", "chemical_potentials_from_elements_at_0_K_eV": {"Ta": -2.06, "Li": -2.01}, "in_equilibrium_with": ["solid LiNb₃O₈ from the Materials Project", "solid LiNbO₂ from the Materials Project", "solid LiTaO₃ from the Materials Project"]}, "unpaired_electrons": {"+4": 0, "+3": 1}, "capture_of_a_carrier": {"charge_before": 3, "captures": "hole", "zero_phonon_line_eV": 4.1, "relaxation_energy_eV": 0.63, "mean_phonon_energy_meV": 77, "huang_rhys_factor": 8.1, "classical_barrier_to_nonradiative_capture_eV": 4.79, "emission_peak_if_radiative_eV": 3.47, "emission_width_at_300_K_eV": 0.55}}, "structure": {"cell": {"a": 5.137, "c": 13.885}, "sites": [["Li", "6a", 0, 0, 0], ["Nb", "6a", 0, 0, 0.2178], ["O", "18b", 0.0448, 0.3436, 0.2808]], "relaxed_in": "r²SCAN", "starting_structure": "a measured one from the Crystallography Open Database"}, "ground_state": {"method": "r²SCAN", "program": "our DFT code", "energy_above_hull_meV_per_atom": 0, "magnetic_order": "none"}, "notes_on_the_results": {"notes": ["Aligned by the mean electrostatic potential, HSE06's valence-band top lies 0.72 eV below r²SCAN's, and its conduction-band bottom 0.37 eV above r²SCAN's, whose gap is 3.94 eV with the supercell's settings. Unless it is said below, a deep level stays put while those edges move, so its depth changes by that edge's shift.", "With r²SCAN, VASP also relaxed the states that are stable or nearly so in a larger supercell, of 190 atoms whose images lie 13.7 Å apart, and corrected them likewise. That changed their energies by +0.06 eV at +4, +0.12 eV at +3 and +0.06 eV at +3 with the electron trapped. The results include those changes, while the structures, the relaxation that follows a capture and any other state's energy are the first cell's. Counting from the valence-band top, the first cell alone gave (+4/+3) at 4.10 eV; (+3/+2) not settled; (+2/+1) not settled; (+1/0) not settled.", "At the level (+4/+3) the electron is localised on a single Nb (one with 6 O neighbours). Its energy is taken from the orbital that it fills, in the distorted cell with that orbital empty, since r²SCAN would spread it out, and moves with the conduction-band bottom from r²SCAN to HSE06. The level (+3/+2) isn't given: a further electron may well be held like the one before it, but this method can't show how deeply. It isn't known whether the defect can turn negative.", "At a charge of +4, it has 6 O at 1.93 to 2.08 Å, where Li had 6 O at 2.05 to 2.24 Å. At a charge of +3 the defect has the localised electron. 47% of its orbital is on one Nb, with 18% on another Nb nearby. The first Nb's 6 bonds to O, of 1.85 to 2.29 Å, change by between −0.01 and +0.08 Å.", "At a charge of +3 the defect can capture a hole from the valence-band top, which frees 4.10 eV. The atoms then move, by 1.8 amu^½ Å in mass-weighted distance, and give 0.63 eV to phonons, so the emission peaks at 3.47 eV. Of that relaxation, 0.27 eV is the correction for the cell's size, mostly for the ions' polarisation beyond it. The motion and its forces are only those within the cell. By the forces that set off that motion, the phonons' mean energy is 77 meV, and so the Huang–Rhys factor is 8.1. That makes the band 0.52 eV wide at half its height in the cold, and 0.55 eV at 300 K. The two states' parabolas cross 4.8 eV up, which is the classical barrier to capture without light. Any error in HSE06's gap passes into these energies. Stiff modes rule the phonons' mean energy, so the Huang–Rhys factor is a lower bound. This isn't the light of a transition within Ta's own d or f shells, which wasn't calculated. The hole is taken from its band's edge, though by this method it first traps itself in this crystal, by 0.73 eV, which would lower the zero-phonon line by as much. In our tests in GaN, this method's emission peaks were 0.15 to 0.9 eV too low.", "By this method an electron also traps itself in the perfect crystal, by 0.37 eV, so no more than the rest of its depth binds it to the defect. Whether a charge more negative than +2 is stable isn't known, since that turns on an energy that this method can't give.", "These numbers aren't settled, and are only for information. With the Fermi level at the valence-band top, the formation energy came out at −5.41 eV or less at a charge of +2, −0.43 eV or less at +1 and 4.58 eV or less at 0. A bound isn't a run's energy, but that of the next charge with a weakly bound carrier added.", "O₂ is taken as no richer than at 1000 K and 1 bar, and all else is at 0 K. With the Fermi level less than 3.61 eV above the valence-band top its energy is below zero, so it would form until it had pushed the Fermi level back.", "This defect has no settled list of stable charges in HSE06 or DD-RSH-CAM, so the functionals aren't compared on those, or on whether it has donor or acceptor levels. The one level that can be compared is (+4/+3): r²SCAN, HSE06 and DD-RSH-CAM put it 82%, 79% and 75% of the way up their gaps, and differ by 7% of the gap. Levels that aren't settled in r²SCAN, HSE06 or DD-RSH-CAM are left out of this comparison, and the functionals may differ more on those. These results aren't independent: each hybrid starts from r²SCAN's structures and spins and tries no other charge, and r²SCAN takes HSE06's band edges.", "Across a series of dopants on Li's site in this crystal, r²SCAN, HSE06 and DD-RSH-CAM mostly agree on the trend of the levels that all three give as values. Among 10 dopants, 13 pairs of those levels have the same charges and lie at least 5% of the gap apart in some functional, and all three put 11 of these pairs in the same order. That leaves out any level that one of them doesn't settle, on which they may agree less. On whether a dopant can turn positive, negative, both or neither anywhere in the gap, they agree for 7 of the 7 whose stable charges all three give."]}, "run_times": {"this_property": ["Our DFT code, r²SCAN single point (10 atoms, 108 k-points): 6 s on 4 vCPUs (AMD EPYC).", "Our DFT code, HSE06 single point with band energies (10 atoms, 4×4×4 k-mesh, bands at 5 k-points): 23 s on 16 vCPUs (AMD EPYC).", "Our DFT code, r²SCAN single point with band energies (10 atoms, 6×6×6 k-mesh, bands at 4 k-points): 8 s on 4 vCPUs (AMD EPYC).", "Our DFT code, r²SCAN DFPT Γ-point phonons, permittivity and Born charges with their ground state (10 atoms, 108 k-points, further k-points of its own for the field's response): 26 s on 4 vCPUs (AMD EPYC 9R45).", "pydefect, finite-size charge corrections, 25 runs: 2 to 5 s each on 4 vCPUs, summing to 65 s.", "Its runs, timed or not, include those on the perfect crystal, and any on an element, but not those behind its hull of competing phases."]}}